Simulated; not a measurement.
{"property": "binding of a point defect to a dislocation", "host": "BP", "host_structure": "zinc-blende", "dislocation": "30° Shockley partial", "burgers_vector": "1/6⟨112⟩, 1.85 Å long", "line": "⟨110⟩", "glide_plane": "{111}", "core": "B core", "form": "glide set, with its core atoms paired along the line", "defect": "C in place of P", "series": ["Substitutes for P, and its vacancy, at the 30° Shockley partial (B core) in BP, by defect", "C in place of P at the dislocations of BP, by dislocation"], "definition": "The defect's energy in the perfect crystal less that at its best place found at the core, each over the same cell without it, so that a positive value means attraction. The defect is defined by the atoms added and removed, and may take any shape. The main value has the Fermi level at the middle of each method's own gap, and on each side the charge that HSE06 makes stable there, among those found. The cores' own bands keep their filling.", "cell": "A periodic cell of 576 atoms, 12.8 Å long along the line, has two straight dislocations of opposite sign, joined by a ribbon of intrinsic stacking fault. Each lies 15 Å from the nearest other, and the cell was strained to cancel its mean stress, except along the line. The two cores are chemically unlike, and can carry opposite charges, which shifts each one's electrostatic potential. One dislocation takes the defect.", "method": "Plane-wave PAW DFT in our DFT code, at 0 K, with no vibrations or spin–orbit coupling. Every run has a cutoff of 330 eV (the middle of its fade, and below the program's default for many elements) and Gaussian smearing of 0.01 eV. r²SCAN relaxed the structures, at its own lattice. The values in HSE06 and a dielectric-dependent r²SCAN hybrid (11.4% exact exchange, which is 1/ε∞ in r²SCAN) are single points on those. Each supercell's energy follows our DFT code's search for lower electronic states, magnetic ones included. The reference is a perfect supercell of 576 atoms with the same length along the line. Forces are under 0.02 eV/Å, at the k-point (¼, ¼, ¼). Charged cells have Kumagai and Oba's correction, with r²SCAN's static permittivity (a mean of 8.8), and the two cells are aligned by the potential at the atoms farthest from the cores. A charge counts only where our own test finds its carriers bound to the defect, and not spread through the cell or along a core. A carrier that only a hybrid's own relaxation would trap is missed.", "search": "At the core the learned potential PET-MAD made 68 relaxations, from unlike sites and from random leaps. At each charge of the main search another learned potential relaxed 48 starts. DFT relaxed 21 structures: the lowest of those and some sites picked for their strain or bonding, and at other charges its own lowest and some with a bond opened. The perfect crystal was searched likewise, with 3 in DFT.", "known_errors": "This kind of calculation missed its small check against measurements. In Si, r²SCAN binds neutral O 44% and neutral B 90% more strongly than measured, and neutral Au 53% more weakly, though measurements average over sites. A weaker check of sites, mostly against images of nitride alloys, passed with 9 of 10: in eight cases in GaN, AlN and diamond (four from one experiment) r²SCAN puts the solute on the observed side of the core, as its size alone would, and in GaN it picks the dislocation that gathers more Al, but not the one that gathers more Mg. Binding energies in other hosts, and the charge levels, are unchecked. In 15 repeats, a cell with 1.8 times the atoms changed r²SCAN's binding by 0.025 eV (3%) on average, and by up to 0.08 eV (20%) for a charged dopant in GaAs. In 5, a longer line changed it by 0.016 eV (1%) on average. In 29 random cases, two searches from different seeds, one twice as wide and neither with exchanges of atoms, gave main values within 0.05 eV in 25. For a vacancy and an interstitial in SiC they differed by 0.6 and 0.7 eV (19 and 66%). In 6 cases the energy at some charge differed by over 0.1 eV, so the other charges and the levels are less sure. On 67 bindings in 14 semiconductors, r²SCAN in VASP differed by 0.024 eV (2%) on average, and at most by 0.18 eV (43%), for Cu in InP. That leaves out five in which VASP ended in another spin state, and those in which it gave no value. In 58 tests of r²SCAN, PBEsol and RPBE on small cells, these settings gave forces within 0.5% of those at 600 eV with the default cores.", "doubts": ["A charged defect's binding here includes the electrostatic potential of a charged line, which depends on the distance to the other core, and in a real crystal on its screening."], "charge": {"at_the_core": -1, "in_the_perfect_crystal": -1}, "binding_energy_eV": {"r²SCAN": 0.27, "HSE06": 0.27, "dielectric-dependent r²SCAN hybrid": 0.27}, "agreement": "All find attraction. They span 0.00 eV, or 0% of their mean size.", "by_charge": {"+3": {"r²SCAN at the core": "leaves holes in a band", "r²SCAN in the perfect crystal": "not calculated"}, "+1": {"r²SCAN at the core": "4 B at 1.56–1.74 Å, 0.0 μB", "r²SCAN in the perfect crystal": "leaves holes in a band"}, "0": {"r²SCAN at the core": "4 B at 1.58–1.74 Å, 1.0 μB", "r²SCAN in the perfect crystal": "leaves holes in a band"}, "−1": {"r²SCAN at the core": "4 B at 1.66–1.71 Å, 0.0 μB", "r²SCAN in the perfect crystal": "4 B at 1.71–1.72 Å, 0.0 μB", "binding_eV": {"r²SCAN": 0.27, "HSE06": 0.27}}}, "charge_levels": {"about": "Transitions between the charges that count, in eV above the perfect crystal's valence edge, so with no shallow, hydrogen-like ones. HSE06 has only the charges that r²SCAN makes stable, or nearly so, in or near its gap, at the core or in the crystal. The core's are given only within the window in which the clean core stays neutral, as judged by the clean array's bands and by opening a bond to trap two carriers.", "r²SCAN": {"crystal's_gap": 1.42, "in_the_perfect_crystal": "none found", "window": [0.15, 1.15], "at_the_core": {"+1/0": 0.36, "0/−1": 0.4}, "binding_eV_with_the_Fermi_level_at_the_window's_ends": [0.74, 0.27]}, "HSE06": {"crystal's_gap": 1.96, "in_the_perfect_crystal": "none found", "window": [0.16, 1.69], "at_the_core": {"+1/−1": 0.66}, "binding_eV_with_the_Fermi_level_at_the_window's_ends": [1.26, 0.27]}}, "by_place": {"about": "r²SCAN's binding at each unlike place that it relaxed, with the charge −1 there and in the perfect crystal.", "columns": ["x from the core's middle (Å)", "y", "the clean site's volume (% over the crystal's)", "nearest atoms", "binding (eV)"], "rows": [[-0.8, 5.1, -3.7, "4 B at 1.66–1.71 Å", 0.27], [-4.4, -0.2, -1.5, "4 B at 1.66–1.73 Å", 0.06], [6.6, 7.6, 0.0, "4 B at 1.71–1.72 Å", -0.02, "between the dislocations"], [0.1, 2.5, -0.3, "4 B at 1.68–1.70 Å", -0.09], [0.1, 2.5, -0.1, "4 B at 1.66–1.76 Å", -0.1], [-1.6, -0.2, -0.5, "4 B at 1.65–1.73 Å", -0.13], [-0.4, -2.8, 5.3, "4 B at 1.65–1.84 Å", -0.73], [1.7, -0.2, 11.2, "4 B at 1.72–1.76 Å", -0.82]]}, "structures_in_r²SCAN": {"about": "Of the main states. Atoms are given in Å from the guest, with z along the line, and at the core y normal to {111}. The crystal's nearest neighbours are 1.96 Å apart. A Löwdin charge depends on its basis, and suits only a comparison of the two places.", "clean_core": {"period_ang": 6.42, "in_6.42_ang_of_line": {"rings_of_3_4_5_or_7_atoms": {"5": 3}, "atoms_without_their_four_usual_neighbours": {"B bonded to 1 B and 3 P": 2}}, "shortest_and_longest_bonds_ang": {"B–P": [1.9, 2.07], "B–B": [1.89, 1.89]}, "least_and_greatest_bond_angle_deg": [88, 128]}, "at_the_core": {"ang_from_the_core's_middle": 5.2, "side": "the extra half-plane's (compressed)", "clean_site's_Voronoi_volume_percent_over_the_crystal's": -3.7, "clean_site's_neighbours": {"B": 4}, "electron's_potential_energy_at_the_clean_site_over_the_far_atoms'_eV": 0.32, "nearest_atoms": "4 B at 1.66–1.71 Å", "ang_off_its_site": 0.0, "host_atoms_that_moved_over_0.3_bonds": 0, "Lowdin_charge_e": -0.31, "moment_added_to_the_cell_muB": 0.0, "charge_correction_eV": 0.1, "atoms": ["C 0.00 0.00 0.00", "B 0.02 -1.66 0.01", "B -0.79 0.52 -1.39", "B 1.62 0.53 -0.07", "B -0.79 0.52 1.43", "P -2.69 -0.09 -1.47", "P -0.90 2.49 -1.56", "P -0.90 2.49 1.60", "P 1.82 2.49 -0.07", "P 2.73 -0.04 1.46", "P 0.93 -2.57 1.48", "P 0.91 -2.56 -1.53", "P 0.03 -0.08 3.15", "P -1.75 -2.62 0.14", "P 0.03 -0.08 -3.16", "P -2.69 -0.08 1.68", "P 2.72 -0.05 -1.68"]}, "in_the_perfect_crystal": {"nearest_atoms": "4 B at 1.71–1.72 Å", "ang_off_its_site": 0.0, "host_atoms_that_moved_over_0.3_bonds": 0, "Lowdin_charge_e": -0.31, "moment_added_to_the_cell_muB": 0.0, "charge_correction_eV": 0.1, "atoms": ["C 0.00 0.00 0.00", "B 1.62 0.57 0.00", "B 0.00 -1.71 0.00", "B -0.81 0.57 -1.40", "B -0.81 0.57 1.40", "P 0.91 -2.57 -1.58", "P 2.72 0.00 1.58", "P 0.91 -2.57 1.58", "P 2.72 0.00 -1.58", "P 1.81 2.57 0.00", "P -1.82 -2.57 0.00", "P -2.73 0.00 -1.57", "P -0.91 2.57 -1.57", "P -0.91 2.57 1.57", "P -2.73 0.00 1.57", "P 0.00 0.00 -3.15", "P 0.00 0.00 3.15"]}}, "run_times": ["r²SCAN relaxation of the host alone in the dipole's cell, with a search for lower electronic states, in our DFT code (576 atoms): 23 s on one H100.", "a search of a defect's sites and shapes, with the learned potential PET-MAD, 2 runs (576 atoms): 315 to 453 s each on 16 vCPUs (AMD EPYC).", "r²SCAN relaxation of the defect in the dipole's cell, with a search for lower electronic states, in our DFT code, 21 runs (576 atoms): 19 to 45 s each on one H100.", "relaxations with a learned potential, and not DFT, 7 runs (576 atoms): 4 to 15 s each on one shared H100.", "r²SCAN relaxation of the host after the guest has left, in the dipole's cell, with a search for lower electronic states, in our DFT code, 2 runs (576 atoms): 20 to 23 s each on one H100.", "HSE06 single point of the defect in the dipole's cell, with a search for lower electronic states, in our DFT code, 3 runs (576 atoms): 34 to 41 s each on one H100.", "HSE06 single point of the host alone in the dipole's cell, with a search for lower electronic states, in our DFT code (576 atoms): 33 s on one H100.", "r²SCAN relaxation of carriers that the clean core traps, in the dipole's cell, with a search for lower electronic states, in our DFT code, 2 runs (576 atoms): 23 to 29 s each on one H100.", "dielectric-dependent r²SCAN hybrid single point of the defect in the dipole's cell, with a search for lower electronic states, in our DFT code (576 atoms): 48 s on one H100.", "dielectric-dependent r²SCAN hybrid single point of the host alone in the dipole's cell, with a search for lower electronic states, in our DFT code (576 atoms): 44 s on one H100.", "r²SCAN relaxation of the host alone in the perfect supercell, with a search for lower electronic states, in our DFT code (576 atoms): 20 s on one H100.", "r²SCAN relaxation of the defect in the perfect supercell, with a search for lower electronic states, in our DFT code, 3 runs (576 atoms): 20 to 36 s each on one H100.", "HSE06 single point of the defect in the perfect supercell, with a search for lower electronic states, in our DFT code (576 atoms): 33 s on one H100.", "HSE06 single point of the host alone in the perfect supercell, with a search for lower electronic states, in our DFT code (576 atoms): 32 s on one H100.", "dielectric-dependent r²SCAN hybrid single point of the defect in the perfect supercell, with a search for lower electronic states, in our DFT code (576 atoms): 39 s on one H100.", "dielectric-dependent r²SCAN hybrid single point of the host alone in the perfect supercell, with a search for lower electronic states, in our DFT code (576 atoms): 41 s on one H100."]}